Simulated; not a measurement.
{"formula": "Na3Mn(BO3)(PO4)", "space_group": "P2_1/m", "property": "magnetic ground state among collinear orders", "method": {"name": "r²SCAN+U (U = 1.7 eV on Mn)", "program": "dft", "known_error": "On oxides and halides with a U in our tests, it told rightly whether a magnet has a net moment or is an antiferromagnet in 158 of 184, missed measured ordered moments by 0.3 μB on average, and gave an order to 10 of 11 that really have none. Its competing phases and elements may have used any of our builds. Put on one zero, their energies agreed within 0.13 meV per atom in nine of ten, but about one magnetic run in fifty ended in another state."}, "notes": ["The moments are spins alone, and a site's is that within a sphere whose radius is about 0.4 of its atom's shortest bond.", "A label such as O2 counts that element's sites, in the structure's order.", "In our tests on oxides, the gap in r²SCAN with a U missed measured ones by 0.5 eV on average, and was about as often too wide as too narrow."], "caution": "Some of these results are doubtful; see the notes after them.", "structure": {"cell": {"a": 5.111, "b": 6.934, "c": 8.669, "beta": 91.79}, "sites": [["Na", "2e", 0.23, 0.25, 0.078], ["Na", "4f", 0.2562, 0.508, 0.738], ["Mn", "2e", 0.7814, 0.25, 0.6623], ["B", "2e", 0.7238, 0.25, 0.9325], ["P", "2e", 0.2789, 0.25, 0.4172], ["O", "2e", 0.1255, 0.25, 0.5675], ["O", "2e", 0.5223, 0.25, 0.8194], ["O", "2e", 0.5767, 0.25, 0.4646], ["O", "2e", 0.6945, 0.25, 0.0842], ["O", "2e", 0.9642, 0.25, 0.8598], ["O", "4f", 0.2164, 0.0715, 0.319]], "relaxed_in": "r²SCAN+U (U = 1.7 eV on Mn)", "starting_structure": "a calculated one from the Materials Project"}, "values": {"magnetic_order": "antiferromagnetic", "kind_of_order_is_decided_in_this_method": true, "net_moment_μB_per_formula_unit": 0.0, "site_moments_μB": {"Mn": [3.43, -3.43], "O2": [0.04, -0.04], "O5": [0.05, -0.05]}, "list_of_orders": [{"order": "the ground state's order (spins opposed in half of the Mn–Mn pairs at 5.03 Å, none at 5.11 Å and half at 7.11 Å)", "energy_meV_per_magnetic_atom": -4.2}, {"order": "spins opposed in half of the Mn–Mn pairs at 5.03 Å, all at 5.11 Å and half at 7.11 Å", "energy_meV_per_magnetic_atom": -3.4}, {"order": "spins opposed in none of the Mn–Mn pairs at 5.03 Å, none at 5.11 Å and all at 7.11 Å", "energy_meV_per_magnetic_atom": 0.0}, {"order": "spins opposed in all of the Mn–Mn pairs at 5.03 Å, none at 5.11 Å and all at 7.11 Å", "energy_meV_per_magnetic_atom": 0.0}, {"order": "parallel spins", "energy_meV_per_magnetic_atom": 0}]}, "ground_state": {"method": "r²SCAN+U", "program": "dft", "energy_above_hull_meV_per_atom": 11}, "notes_on_the_results": {"notes": ["By their coarse meshes of k-points, the list's energies can be several meV off.", "Spins are opposed in half of the Mn–Mn pairs at 5.03 Å and in none at 5.11 Å. The spins form (011) layers 0.9 to 4.5 Å apart, two up and two down.", "This is the lowest state found from ten collinear starts. The list's distances and energies, per Mn, are from rougher runs with fewer k-points, on the structure relaxed from parallel spins. With the full k-points, and relaxed only where that promised a gain, this state lies 4.2 meV per Mn below parallel spins. Relaxing this order promised next to no gain, so its structure is the one to which the parallel start relaxed. The list leaves out further states, from 0.0 up.", "The electrons with a U may settle in several states, and this is the lowest that a search found in this cell."]}}